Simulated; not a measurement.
{"formula": "FrZnCrF6", "space_group": "Imma", "property": "relaxed structure and formation energy", "method": {"name": "r²SCAN+U (U = 1 eV on Cr)", "program": "dft", "known_error": "On oxides and halides with a U in our tests, it missed measured formation enthalpies by 0.03 eV per atom and volumes by 1% on average."}, "notes": ["DFT took every step of the relaxation. No distortion of lower symmetry was looked for, except any that an order of spins or orbitals brings, so the crystal may be unstable against one.", "The values with spin–orbit coupling rest on a further run, with no atom moved and the spins started along c. All the others leave it out.", "The hull is built from a list of measured and predicted phases of these elements, in the same method. Most of those were relaxed by a learned potential and then loosely by DFT, which in a few left the potential's cell as it was.", "The energies of the metals with a U, and of O₂, F₂ and Cl₂, each have a shift that is fitted to measured formation enthalpies.", "In our tests on fluorides of Cr and Co, the method favoured the metal's higher valence by about 0.2 eV per metal atom, which bears on the energy above the hull.", "A label such as F1 counts that element's sites, in the structure's order.", "Our list of phases has no other structure of this formula, so none was compared.", "Nearly all the compounds of Fr from which the hull is built are copies of like elements' compounds, so a missing competing phase is likelier than usual.", "Francium has no stable isotope, so this crystal is radioactive.", "In our tests on five chlorides and bromides, the gap in r²SCAN with a U was up to 1.5 eV too narrow. We have tested no fluoride, whose gap may be several eV too narrow.", "r²SCAN+U can choose the wrong magnetic order, or give one to a crystal that really has none."], "values": {"formation_energy_eV_per_atom": -2.964, "energy_above_hull_meV_per_atom": 0, "band_gap_eV": 3.61, "gap_is_direct": true, "least_direct_gap_eV": 3.61, "density_g_per_cm3": 5.37, "volume_Å3_per_atom": 15.61, "magnetic_order": "antiferromagnetic", "kind_of_order_is_decided_in_this_method": true, "net_moment_μB_per_formula_unit": 0.0, "formation_energy_with_spin_orbit_eV_per_atom": -2.964, "band_gap_with_spin_orbit_eV": 3.59, "dimensions_of_bonding": 3, "is_polar": false, "nearest_neighbours_Å": {"Cr–F": 1.9, "Zn–F": 1.98, "Fr–F": 3.14}, "neighbours": {"Fr": "18 F at 3.14 to 3.74 Å", "Zn": "6 F (2 at 1.98 and 4 at 2.05 Å) [ZnF₆ octahedron]", "Cr": "6 F (4 at 1.90 and 2 at 1.94 Å) [CrF₆ octahedron]", "F1": "2 Zn at 1.98 Å (136° apart) and 3 Fr (1 at 3.14 and 2 at 3.72 Å)", "F2": "2 Cr at 1.94 Å (143° apart) and 1 Fr at 3.34 Å", "F3": "1 Cr at 1.90 Å, 1 Zn at 2.05 Å (Cr–F–Zn 138°) and 3 Fr (1 at 3.18, 1 at 3.72 and 1 at 3.74 Å)"}, "shortest_distances_of_other_pairs_Å": {"Zn–Zn": 3.67, "Cr–Cr": 3.67, "Zn–Cr": 3.68}, "lowest_mixture_of_other_formulas": [{"formula": "FrCrF4", "space_group": "P-62m", "share_of_atoms": 0.667, "formation_energy_eV_per_atom": -3.089, "structure_is_by_analogy": true}, {"formula": "ZnF2", "space_group": "P4_2/mnm", "share_of_atoms": 0.333, "formation_energy_eV_per_atom": -2.605, "structure_is_from": "the Materials Project"}], "energy_above_that_mixture_meV_per_atom": -37}, "structure": {"cell": {"a": 7.33, "b": 7.333, "c": 10.456}, "sites": [["Fr", "4e", 0, 0.25, 0.6213], ["Zn", "4c", 0.25, 0.25, 0.25], ["Cr", "4a", 0, 0, 0], ["F", "4e", 0, 0.25, 0.3207], ["F", "4e", 0, 0.25, 0.9407], ["F", "16j", 0.1857, 0.0488, 0.122]], "relaxed_in": "r²SCAN+U (U = 1 eV on Cr)", "before_relaxation": {"source": "a guess, made by putting other elements into another crystal's structure, with its cell estimated from like compounds, by learned potentials and a fit to DFT's volumes", "space_group": "Imma", "cell": {"a": 7.357, "b": 7.382, "c": 10.54}, "sites": [["Fr", "4e", 0, 0.25, 0.6115], ["Zn", "4c", 0.25, 0.25, 0.25], ["Cr", "4a", 0, 0, 0], ["F", "4e", 0, 0.25, 0.3217], ["F", "4e", 0, 0.25, 0.9404], ["F", "16j", 0.1878, 0.0477, 0.1214]]}}, "notes_on_the_results": {"notes": ["The lowest orders that were compared lie within 1 meV per magnetic atom of each other, so in this method the crystal would order only below about 10 K, if at all, unless other pairs of spins couple more strongly.", "Through its 6 F, Zn shares corners with 2 Zn (Zn–F–Zn 136°) and 4 Cr. Through its 6 F, Cr shares corners with 4 Zn and 2 Cr (Cr–F–Cr 143°). That count leaves out Fr.", "The formation energy is relative to bcc Fr (a calculated form, as the solid has never been made), hcp Zn, Cr's fitted energy and F₂'s fitted energy.", "The relaxed crystal is itself among the listed phases, one built by analogy with a form of CsZnCrF₆.", "Occupations of the d shells' natural orbitals, out of 1 for each spin, with U = 1 eV on Cr: Cr, majority 0.97 × 3, 0.25, 0.22 and minority 0.20, 0.18, 0.09 × 2, 0.08.", "The band gap is direct, at Γ."]}, "run_times": {"relaxation_and_ground_state": ["r²SCAN+U single point, 6 runs (18 atoms): from 38 s (48 k-points, spin-polarised, light settings) to 1.9 min (48 k-points, light settings) on 4 vCPUs (Intel Xeon), summing to 6.1 min.", "r²SCAN+U single point, 9 runs (spin-polarised): from 21 s (36 atoms, 24 k-points, light settings) to 96 s (72 atoms, 12 k-points, light settings) on 16 vCPUs (Intel Xeon), summing to 5.9 min.", "r²SCAN+U relaxation (18 atoms, 3×3×3 k-mesh, spin-polarised, 6 steps): 38 s on 16 vCPUs (Intel Xeon).", "r²SCAN+U single point with band energies, 3 runs (18 atoms, spin-polarised): from 26 s (3×3×3 k-mesh, bands at 13 k-points) to 82 s (5×5×5 k-mesh, bands at 61 k-points) on 16 vCPUs (Intel Xeon), summing to 3.1 min.", "r²SCAN+U+SOC single point with band energies (18 atoms, 3×3×3 k-mesh, bands at 13 k-points): 2.6 min on 16 vCPUs (Intel Xeon).", "Together these used 3.7 vCPU-hours."]}}